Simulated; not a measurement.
{"property": "adsorption energy", "adsorbate": "Hf(NMe2)4", "adsorbate_name": "tetrakis(dimethylamido)hafnium", "adsorbate_formula": "C8H24HfN4", "surface": "bare WC(0001), ending in W", "series": ["Adsorption of Hf(NMe2)4 on the bare close-packed faces of TiN, TaN and WC, changing the compound"], "definition": "The energy of the slab with one adsorbate, less those of the relaxed clean slab and the free adsorbate, so that a negative one means binding. It has no zero-point, thermal or spin–orbit term.", "method": "Plane-wave PAW DFT, with a dipole correction and Gaussian smearing of 0.2 eV, extrapolated to none. r²SCAN+rVV10 relaxed the slabs at a cutoff of 570 eV with a shifted 2×2 mesh, and their energies are single points with a Γ-centred 3×3 mesh. rev-vdW-DF2 and vdW-DF2 each relaxed the lowest structure and its references again, with no search of its own (so a looser form may be lower in it) and with the slab scaled to its own lattice, at 510 eV (570 for vdW-DF2). The free adsorbate is in a box, at Γ with 0.01 eV of smearing, relaxed from a conformer that the learned potential OrbMol chose. The DFT code's cutoffs are the middle of a smooth edge, and its single points have its search for lower electronic states. The slab's runs have no spin.", "slab": "The slab was cut from the bulk crystal, with 7 atomic layers, and W outermost on both sides. The lowest 3 are held at the bulk's places. Its cell has 48 W and 36 C, and one adsorbate on one side, which is 1.14 per nm².", "search": "The learned potential PET-MAD with D3 and another learned potential proposed poses from 240 starts and 48 further moves. DFT took a few steps in 10 trials, and went on to relax 5. The search was for the whole molecule, and didn't look for its reactions, whose products may lie much lower. Starts were put in contact, so a barrier may lie between the gas and a structure here.", "known_errors": "Against 5 measured energies of small molecules on RuO₂, IrO₂ and TiN, r²SCAN+rVV10 failed our check. It missed them by 0.47 eV on average (41% of their mean), mostly binding too strongly. The other methods' errors in the energies were 31% in rev-vdW-DF2, 17% in vdW-DF2 and 36% in RPBE. None of those adsorbates had Hf. Against the RPA on its own structures, on Cu, Ru, Mo and TiN, r²SCAN+rVV10 bound molecules more strongly by 0.42 eV on average (44%, in 38 cases), and atoms and radicals by 0.45 eV (12%, in 17). rev-vdW-DF2 did so by 21% and 13%. In 70 random cases, two searches that were at least as thorough as this one differed by over 0.05 eV in five (by up to 1.2 eV, or about 50%), and in a sixth only one of them found a minimum with the molecule whole. So a lower structure is missed in a few per cent or more. In 25 cases, 1.3 to 2 times the area moved the energy by 0.02 eV on average (1%), and 0.19 at most. On ten metallic faces two more held layers moved CO's and O's energies by 0.06 eV on average (2%), and by 0.13 at most.", "adsorption_energy_eV": {"r²SCAN+rVV10": -3.99, "rev-vdW-DF2": -3.63, "vdW-DF2": -2.01}, "agreement": "The 3 functionals agree on the sign. They span 1.98 eV, or 50% of r²SCAN+rVV10's value.", "lower_product_from_another_start": {"about": "So in r²SCAN+rVV10 the whole adsorbate is at best metastable. The barrier to this wasn't calculated and may be high, and other products may lie lower.", "binding": "It is split into C8H23HfN4 (bonded to the surface's W) and H (bonded to the surface's W). Within the adsorbate 1 C–H bond opened.", "energy_from_the_same_zero_eV": {"r²SCAN+rVV10": -5.47, "rev-vdW-DF2": -5.01, "vdW-DF2": -2.79}}, "log10_of_the_desorption_rate_per_s": {"about": "Only an estimate, which takes the binding energy for the barrier. Its prefactor of 1e16 per second is assumed, and could be off by two or three powers of ten. Each 0.1 eV of error in the energy is about another, and r²SCAN+rVV10 mostly binds too strongly, so the true rate is probably higher, and may lie outside the range. A reaction may come first.", "150 °C": {"r²SCAN+rVV10": -32, "range_over_the_functionals": [-32, -8]}, "300 °C": {"r²SCAN+rVV10": -19, "range_over_the_functionals": [-19, -2]}}, "in_r²SCAN+rVV10": {"geometry": {"about": "A bond here is a distance within 0.4 Å of the sum of two covalent radii, or 0.3 Å with H.", "binding": "3 of its N are each bonded to 1 W of the surface.", "bonds_to_the_surface": {"adsorbate N (which had bonds to 2 C and 1 Hf) to surface W (which had 3 C among its neighbours)": {"ang": [2.34, 2.35, 2.38], "bond_index_ICOBI": [0.38, 0.38, 0.35]}}, "height_of_its_lowest_N_over_the_outermost_W_ang": 2.39, "its_most_changed_bonds_free_and_adsorbed_ang": {"Hf–N": [[2.035, 2.142], [2.034, 2.138], [2.034, 2.137], [2.034, 2.087]], "C–H": [[1.1, 1.119], [1.1, 1.119], [1.1, 1.118], [1.101, 1.117]], "C–N": [[1.445, 1.463], [1.449, 1.463], [1.445, 1.458], [1.445, 1.458]]}, "largest_move_in_the_slab_but_for_H_ang": {"W": 0.1}, "shortest_distance_to_its_periodic_images_ang": 3.13}, "parts_of_the_energy_eV": {"straining_the_slab": 0.31, "straining_the_adsorbate": 1.33, "between_its_periodic_images_without_the_slab": -0.11, "joining_the_two_in_those_shapes": -5.52}, "rVV10's_term_within_the_whole_eV": -1.49, "bader_charges_e": {"net_on_the_adsorbate's_atoms": -0.39, "at_its_closest_bonds_before_and_after": {"adsorbate N (which had bonds to 2 C and 1 Hf)": [-1.27, -1.26], "surface W (which had 3 C among its neighbours)": [0.72, 0.81]}}, "dipole_of_the_free_adsorbate_debye": 0.01, "work_function_clean_and_covered_eV": [5.17, 3.21], "d_band_centre_of_the_clean_site_from_the_fermi_level_eV": {"W": 0.42}, "structure": {"about": "In Å, from the slab's nearest atom, with z along the outward normal.", "cell_ang": [[10.071, 0.0, 0.0], [-5.035, 8.721, 0.0], [0.0, 0.0, 32.0]], "adsorbate": ["Hf 0.85 -1.51 2.54", "C -1.54 0.35 2.85", "N -0.18 0.35 2.31", "C 0.42 1.60 2.76", "H -1.52 0.46 3.95", "H -2.12 1.20 2.44", "H -2.09 -0.55 2.59", "H -0.09 2.47 2.27", "H 1.48 1.66 2.51", "H 0.28 1.75 3.84", "C 0.27 -2.47 5.63", "N 0.80 -1.58 4.62", "C 1.44 -0.46 5.29", "H -0.48 -1.97 6.27", "H -0.22 -3.33 5.17", "H 1.06 -2.85 6.29", "H 1.86 0.25 4.57", "H 2.27 -0.79 5.94", "H 0.73 0.10 5.92", "C -1.61 -3.43 2.75", "N -0.22 -3.35 2.32", "C 0.41 -4.60 2.75", "H -1.70 -3.64 3.82", "H -2.12 -4.29 2.24", "H -2.18 -2.53 2.51", "H 0.27 -4.77 3.83", "H -0.08 -5.47 2.24", "H 1.47 -4.64 2.51", "C 3.75 -0.33 2.76", "N 2.97 -1.48 2.31", "C 3.65 -2.65 2.85", "H 3.28 0.62 2.52", "H 3.94 -0.38 3.84", "H 4.76 -0.33 2.27", "H 3.14 -3.58 2.58", "H 4.68 -2.73 2.45", "H 3.73 -2.59 3.95"], "nearest_atoms_of_the_slab": ["W 0.00 0.00 0.00", "W 2.58 -1.49 0.00", "W 0.01 -2.97 -0.01", "W -2.50 -4.41 -0.11", "W 0.01 -5.86 -0.11", "W 0.01 2.89 -0.11", "W 5.08 -0.03 -0.11", "W -2.51 1.44 -0.11", "W 5.08 -2.94 -0.11", "W -2.53 -1.48 -0.12", "W 2.56 1.45 -0.12", "W 2.56 -4.42 -0.12"]}}, "as_the_other_functionals_relaxed_it": {"rev-vdW-DF2": {"lattice_longer_by_percent": 0.3, "bond_from_its_N_to_W_ang": 2.34}, "vdW-DF2": {"lattice_longer_by_percent": 2.4, "bond_from_its_N_to_W_ang": 2.47}}, "orbital_levels_from_the_vacuum_eV": {"about": "An empty level within 1.2 eV of the vacuum is left out.", "r²SCAN+rVV10": {"free_adsorbate": {"highest_filled": -4.74}}}, "runs_below": "They are those on the slab with its adsorbate, and any that ran out of memory. The references' had like inputs, and are left out with their warnings. The first steps were stopped after six on purpose, which the DFT code can call a failure.", "run_times": ["run in the DFT code that needed more memory, 2 runs: 73 to 1,306 s each on 8 vCPUs (AMD EPYC, Intel Xeon).", "relaxations with a learned potential, and not DFT (121 atoms): 68 s on one shared H100.", "search for poses with the learned potential PET-MAD-S 1.6.0 and D3 (121 atoms): 1,294 s on 16 vCPUs (Intel Xeon).", "r²SCAN+rVV10 first steps from several poses in the DFT code, 3 runs (121 atoms): 611 to 1,753 s each on 8 vCPUs (AMD EPYC, Intel Xeon).", "r²SCAN+rVV10 relaxation, 5 runs (121 atoms): 87 to 1,289 s each on 8 vCPUs (AMD EPYC, Intel Xeon).", "r²SCAN+rVV10 single point (121 atoms): 490 s on 16 vCPUs (Intel Xeon).", "r²SCAN+rVV10 single point (121 atoms): 349 s on 8 vCPUs (AMD EPYC).", "rev-vdW-DF2 relaxation, 2 runs (121 atoms): 172 to 434 s each on 8 vCPUs (Intel Xeon).", "rev-vdW-DF2 single point, 2 runs (121 atoms): 132 to 138 s each on 8 vCPUs (Intel Xeon).", "vdW-DF2 relaxation, 2 runs (121 atoms): 221 to 309 s each on 8 vCPUs (AMD EPYC).", "vdW-DF2 single point, 2 runs (121 atoms): 252 to 344 s each on 8 vCPUs (Intel Xeon)."]}